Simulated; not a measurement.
{"formula": "Hf3ZrO8", "space_group": "P-1", "property": "point defect", "of": {"defect": "Dy on Zr's site"}, "method": {"name": "r²SCAN supercell at one k-point, searched from several starting structures in PBEsol, corrected for its size, and set against HSE06's band edges, with the 4f electrons of Dy held in the core, as many as Dy³⁺ has", "program": "VASP 6.6.1, with our DFT code for the band edges and the permittivity, and pydefect 0.10.1 for the correction", "known_error": "This sort of defect wasn't checked systematically, but donors' levels deeper than 0.1 eV were 0.4 eV from measured ones on average, and anion vacancies' 0.6 eV; any level at which the 4f shell of Dy gains or loses an electron is missing, and so is any charge that needs one, and localised holes were up to 0.8 eV too deep; formation energies were 0.5 eV off for Schottky and Frenkel pairs, nearly all in halides, and a like calculation of neutral oxygen vacancies was 0.8 eV off."}, "notes": ["Charges from +1 to −1 were calculated, in a supercell of 96 atoms whose images lie 10.6 Å apart. There, at one mean-value k-point, away from Γ, VASP relaxed eight defect structures with PBEsol, and then, with r²SCAN, the best at each charge that the defect held. A relaxation stops, often at its first step in the second functional, once it is predicted to gain under 4 meV more in the first or 8 meV in the second, and that gain is counted. One that runs out of steps may have up to 50 meV left. The size correction (after Kumagai and Oba) uses a static permittivity of 15 to 21 by axis.", "The 4f electrons of Dy are held in the core, so any band edge, level or trapping that they would bring is left out.", "The remaining notes are on the crystal's structure and ground state.", "The gap in r²SCAN is typically 20 to 30% too narrow, by our tests."], "caution": "Some of these results are doubtful; see the notes after them.", "structure": {"cell": {"a": 5.124, "b": 5.304, "c": 10.385, "alpha": 89.94, "beta": 89.92, "gamma": 80.54}, "sites": [["Hf", "2i", 0.2232, 0.2082, 0.4791], ["Hf", "2i", 0.2236, 0.2084, 0.9794], ["Hf", "2i", 0.2244, 0.7089, 0.7712], ["Zr", "2i", 0.224, 0.7088, 0.2711], ["O", "2i", 0.0497, 0.9791, 0.1281], ["O", "2i", 0.0504, 0.4769, 0.1206], ["O", "2i", 0.0526, 0.9777, 0.6284], ["O", "2i", 0.0536, 0.4797, 0.6207], ["O", "2i", 0.4289, 0.3458, 0.8335], ["O", "2i", 0.4303, 0.342, 0.3333], ["O", "2i", 0.4306, 0.844, 0.4175], ["O", "2i", 0.4314, 0.8451, 0.9164]], "relaxed_in": "r²SCAN", "starting_structure": "an ordered model of a disordered alloy, made by putting other elements into a structure from the Materials Project or the Crystallography Open Database and relaxing it with the learned potential PET-OMat"}, "values": {"host_band_gap_eV": 5.51, "stable_charges": [1, 0, -1], "transition_levels": [{"charges": "+1/0", "above_valence_band_eV": null, "below_conduction_band_eV": null}, {"charges": "0/-1", "above_valence_band_eV": 0.76, "below_conduction_band_eV": 4.75, "kind": "hole localised at the defect"}], "formation_energy_with_fermi_level_at_valence_band_top_eV": {"+1": 1.31, "0": 1.9, "-1": 2.66}, "formation_energy_with_fermi_level_in_mid_gap_eV": -0.1, "growth_for_these_energies": {"favours_the_defect": "most", "chemical_potentials_from_elements_at_0_K_eV": {"Dy": -8.32, "Zr": -9.03}, "in_equilibrium_with": ["O₂ gas at 1000 K and 1 bar", "solid HfO₂ from the Materials Project", "solid Dy₄Hf₃O₁₂ (structure by analogy)"]}, "unpaired_electrons_outside_4f_shells": {"+1": 0, "0": 1, "-1": 0}, "capture_of_a_carrier": {"charge_before": 0, "captures": "electron", "zero_phonon_line_eV": 4.75, "relaxation_energy_eV": 1.05, "mean_phonon_energy_meV": 50, "huang_rhys_factor": 21.1, "classical_barrier_to_nonradiative_capture_eV": 3.25, "emission_peak_if_radiative_eV": 3.7, "emission_width_at_300_K_eV": 0.62}}, "ground_state": {"method": "r²SCAN", "program": "our DFT code", "energy_above_hull_meV_per_atom": 0, "magnetic_order": "none"}, "notes_on_the_results": {"notes": ["Aligned by the mean electrostatic potential, HSE06's valence-band top lies 0.69 eV below r²SCAN's, and its conduction-band bottom 0.42 eV above r²SCAN's, whose gap is 4.40 eV with the supercell's settings. These values leave out spin–orbit coupling, which hardly changes the ground state's gap. Unless it is said below, a deep level stays put while those edges move, so its depth changes by that edge's shift.", "The level (+1/0) isn't settled, since if the localised hole comes out too deep, it comes out too near the valence band. The crossing (+1/−1) doesn't depend on that, and lies 0.67 eV above the valence-band top. At the level (0/−1) the hole is localised on a single O (one with 1 Dy and 2 Hf neighbours). Its energy is taken from the orbital that it empties, in the distorted cell with that orbital filled, since r²SCAN would spread it out, and moves with the valence-band top from r²SCAN to HSE06.", "At a charge of −1, it has 7 O at 2.17 to 2.35 Å, where Zr had 7 O at 2.05 to 2.26 Å. At a charge of +1, it has 7 O at 2.16 to 2.37 Å, where Zr had 7 O at 2.05 to 2.26 Å, and one O atom has moved 1.0 Å off its site. At a charge of 0 the defect has the localised hole. 67% of its orbital is on one O, with 15% in all on two more O nearby. The first O's 2 bonds to Hf, of 1.99 to 2.08 Å, lengthen by 0.11 Å, and its bond to Dy, of 2.17 Å, lengthens by 0.08 Å.", "At a charge of 0 the defect can capture an electron from the conduction-band bottom, which frees 4.75 eV. The atoms then move, by 2.8 amu^½ Å in mass-weighted distance, and give 1.05 eV to phonons, so the emission peaks at 3.70 eV. Of that relaxation, 0.29 eV is the correction for the cell's size, mostly for the ions' polarisation beyond it. The motion and its forces are only those within the cell. By the forces that set off that motion, the phonons' mean energy is 50 meV, and so the Huang–Rhys factor is 21. That makes the band 0.54 eV wide at half its height in the cold, and 0.62 eV at 300 K. The two states' parabolas cross 3.3 eV up, which is the classical barrier to capture without light. Any error in HSE06's gap passes into these energies. Stiff modes rule the phonons' mean energy, so the Huang–Rhys factor is a lower bound. This isn't the light of a transition within Dy's own d or f shells, which wasn't calculated. The electron is taken from its band's edge, though by this method it first traps itself in this crystal, by 0.29 eV, which would lower the zero-phonon line by as much. In our tests in GaN, this method's emission peaks were 0.15 to 0.9 eV too low.", "By this method a hole also traps itself in the perfect crystal, by 0.39 eV, so no more than the rest of its depth binds it to the defect.", "These numbers aren't settled, and are only for information. Counted from the valence-band top, the runs put the level (+1/0) at 0.58 eV.", "O₂ is taken as no richer than at 1000 K and 1 bar, and all else is at 0 K. With the Fermi level less than 2.86 eV below the conduction-band bottom its energy is below zero, so it would form until it had pushed the Fermi level back.", "The charge 0 is stable by only 0.09 eV, which is within this method's error, so it may not be stable at all. This Dy has no valence electron left to give once the defect's charge is −1, so at +1 the further holes are on the host's atoms, some of which may have formed a new bond. Only the nearest neighbours are listed, so longer bonds may be left out. HSE06 often makes so wide a gap too narrow, by a few tenths of an eV or, in the widest, by over 2 eV, so levels may lie further from one edge or both than is given, and one just inside the true gap may be missed. The edges' error also passes into the formation energies of charged states, and of those with a shallow or localised carrier."]}, "run_times": {"this_property": ["Our DFT code, r²SCAN single point (24 atoms, 40 k-points): 18 s on 4 vCPUs (AMD EPYC).", "Our DFT code, HSE06 single point with band energies (24 atoms, 18 k-points, bands at 2 k-points): 1.8 min on 16 vCPUs (AMD EPYC).", "Our DFT code, r²SCAN single point with band energies (24 atoms, 72 k-points, bands at 4 k-points): 12 s on 16 vCPUs (AMD EPYC).", "Our DFT code, r²SCAN DFPT Γ-point phonons, permittivity and Born charges with their ground state (24 atoms, 40 k-points, further k-points of its own for the field's response): 94 s on 16 vCPUs (AMD EPYC).", "pydefect, finite-size charge corrections, 16 runs: 2 to 5 s each on 4 vCPUs (AMD EPYC), summing to 50 s.", "Its runs, timed or not, include those on the perfect crystal, and any on an element, but not those behind its hull of competing phases."]}}